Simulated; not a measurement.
{"formula": "Cu2VSe4", "space_group": "P-42m", "property": "plasma frequency and Fermi velocity", "method": {"name": "r²SCAN+rVV10", "program": "The DFT code and BoltzTraP2 26.3.1", "known_error": "In our tests on 28 metals, its plasma frequencies missed the measured ones by 13% in the median and were mostly too high, most of all in the magnets Fe and FeSn, at 1.7 and 2.6 times the measured."}, "notes": ["BoltzTraP2 interpolated the bands from 135 irreducible k-points. The sums over the Fermi surface are at 300 K, without spin–orbit coupling. The plasma frequency is Drude's, unscreened. All electrons are taken to have one mean free path λ, which isn't calculated. Correlations that make electrons heavier are left out."], "values": {"plasma_frequency_eV": 2.17, "rms_fermi_velocity_1e5_m_per_s": 2.29, "resistivity_times_mean_free_path_1e-16_ohm_m2": 27.0, "lowest_plasma_frequency_eV": 1.91, "highest_plasma_frequency_eV": 2.29, "resistivity_times_mean_free_path_along_best_axis_1e-16_ohm_m2": 26.7, "resistivity_times_mean_free_path_along_worst_axis_1e-16_ohm_m2": 27.8}, "structure": {"cell": {"a": 5.505, "c": 5.314}, "sites": [["Cu", "2e", 0.5, 0, 0], ["V", "1a", 0, 0, 0], ["Se", "4n", 0.2374, 0.2374, 0.2568]], "relaxed_in": "r²SCAN+rVV10", "starting_structure": "a calculated one from the Alexandria database"}, "ground_state": {"method": "r²SCAN+rVV10", "program": "dft", "energy_above_hull_meV_per_atom": 81, "magnetic_order": "none"}, "notes_on_the_results": {"notes": ["The plasma frequency is 2.29 eV in the ab plane and 1.91 along c, with a root mean square of 2.17. On their own k-mesh, these sums have 0.79 states per eV and atom at the Fermi level.", "The resistivity times λ is 26.7 × 10⁻¹⁶ Ω m² in the ab plane and 27.8 along c, with a harmonic mean of 27.0."]}, "run_times": {"this_property": ["r²SCAN+rVV10 single point with band energies (7 atoms, 250 k-points, bands at 58 k-points): 20 s on 4 vCPUs (AMD EPYC).", "r²SCAN+rVV10 single point with band energies, 2 runs (7 atoms, 250 k-points): 9 s (bands at 135 k-points) and 20 s (bands at 320 k-points) on 16 vCPUs (AMD EPYC).", "BoltzTraP2, band interpolation and Boltzmann transport, 2 runs (7 atoms, 3 bands): 3 s (58 irreducible k-points) and 3 s (135 irreducible k-points) on 4 vCPUs (AMD EPYC).", "Together these used 9.5 vCPU-minutes."]}}